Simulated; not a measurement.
{"formula": "SrEu2NpO6", "space_group": "C2/m", "property": "band gap", "method": {"name": "HSE06, without phonons or spin–orbit coupling", "program": "our DFT code", "known_error": "In our tests on three rock-salt chalcogenides of divalent europium, HSE06's gap was 1 to 1.5 eV narrower than the measured one, and we have no test on its other compounds."}, "notes": ["Whether the gap is direct is judged in the zone of the magnetic cell, which is twice as large as the crystal's primitive cell and folds its bands.", "With divalent europium this gap depends on the code: VASP's is usually about 0.3 eV narrower than our DFT code's.", "HSE06 with spin–orbit coupling isn't set up here for magnets.", "Spin–orbit coupling, which is left out, splits a partly filled f shell, and may change this gap markedly.", "The remaining notes are on the crystal's structure and ground state.", "r²SCAN can make the volume of a compound of divalent Eu 5% too small.", "A partly filled 5f shell has several states in r²SCAN, and a calculation can end in one that is up to 0.1 eV per atom above the lowest, with another gap and another ranking of the magnetic orders.", "The ground state's moments on neptunium are the spins alone, without the orbital moments that spin–orbit coupling brings. The real moments on neptunium, and their order, may be quite different, or they may vanish.", "r²SCAN can give a metal moments that are too large, or that the real one lacks, and can choose the wrong order."], "caution": "Some of these results are doubtful; see the notes after them.", "structure": {"cell": {"a": 10.604, "b": 6.045, "c": 6.018, "beta": 123.38}, "sites": [["Sr", "2a", 0, 0, 0], ["Eu", "4i", 0.2486, 0, 0.7075], ["Np", "2d", 0, 0.5, 0.5], ["O", "4i", 0.2861, 0, 0.1384], ["O", "8j", 0.0884, 0.2607, 0.3578]], "relaxed_in": "r²SCAN", "starting_structure": "a calculated one from the Open Quantum Materials Database"}, "values": {"band_gap_eV": 0.13, "gap_type": "indirect, but nearly direct", "least_direct_gap_eV": 0.15, "band_gap_with_spin_orbit_eV": null}, "ground_state": {"method": "r²SCAN", "program": "our DFT code", "energy_above_hull_meV_per_atom": 85, "band_gap_eV": 0.0, "band_gap_with_spin_orbit_eV": 0.0, "magnetic_order": "antiferromagnetic"}, "notes_on_the_results": {"notes": ["HSE06's state is the lower of two that were found with the d or f orbitals filled differently, by 45 meV per atom.", "The remaining notes are on the crystal's structure and ground state.", "r²SCAN puts europium's filled 4f states too high, which often closes a gap. In that functional the crystal's electrons nearly fill whole bands, so the real one may well be a semiconductor. r²SCAN puts the filled 5f levels of neptunium too high and the empty ones too low, which can close a gap. Such salts are usually insulators, so the real crystal may well have a gap."]}, "run_times": {"this_property": ["Our DFT code, HSE06 single point with band energies (20 atoms, 64 k-points, bands at 7 k-points, spin-polarised): 23 min on 16 vCPUs (AMD EPYC).", "Our DFT code, HSE06 single point with band energies, 2 runs (20 atoms, 64 k-points, bands at 7 k-points, spin-polarised): 16 to 18 min each on 32 vCPUs (AMD EPYC).", "Our DFT code, PBEsol+U single point, 2 runs (20 atoms, 15 k-points, spin-polarised): 16 to 34 s each on 4 vCPUs (Intel Xeon).", "Our DFT code, PBEsol+U search for the lowest filling of the orbitals (20 atoms, 15 k-points, spin-polarised, light settings): 7.3 min on 4 vCPUs (Intel Xeon).", "Our DFT code, HSE06 single point with band energies, with its SCF unconverged, 2 runs (20 atoms, 64 k-points, bands at 7 k-points, spin-polarised): 94 s to 1.7 min each on 32 vCPUs (AMD EPYC).", "Together these used 26 vCPU-hours."]}}